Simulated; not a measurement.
{"formula": "Zr3Al3C5", "space_group": "P6_3/mmc", "property": "dilute substitutional solute", "of": {"solute": "S"}, "method": {"name": "r²SCAN supercell, relaxed in a fixed cell and corrected for its strain", "program": "dft", "known_error": "In pure non-magnetic metals, plain r²SCAN missed 22 measured heats of solution by 0.13 eV on average and up to 0.5, 32 changes of volume by 0.6 Å³ and up to 3.8, with transition metals' the worst, and 18 bindings with a vacancy by 0.07 eV and up to 0.2, and all three heats at saturation were 0.3 to 0.7 eV too high; no compound was checked."}, "notes": ["One atom of S took the place of one of C or Zr or Al in a supercell of 154 atoms that repeats every 8.9 Å, and the atoms were relaxed in the fixed cell. Each of seven unlike sites was calculated.", "An element's sites are numbered in the order in which the structure lists them."], "structure": {"cell": {"a": 3.348, "c": 27.638}, "sites": [["Zr", "2a", 0, 0, 0], ["Zr", "4f", "1/3", "2/3", 0.5955], ["Al", "2b", 0, 0, 0.25], ["Al", "4f", "1/3", "2/3", 0.1774], ["C", "2c", "1/3", "2/3", 0.25], ["C", "4e", 0, 0, 0.1525], ["C", "4f", "1/3", "2/3", 0.0502]], "relaxed_in": "r²SCAN", "starting_structure": "a calculated one from the Materials Project"}, "values": {"replaces": "C", "site": ["C", "4f", "1/3", "2/3", 0.0502], "heat_of_solution_from_its_element_eV": -1.13, "chemical_potential_of_the_replaced_atom_for_that_heat_from_its_element_eV": -0.48, "heat_of_solution_at_saturation_eV": 1.36, "change_of_volume_Å3_per_solute_atom": 10.1}, "ground_state": {"method": "r²SCAN", "program": "dft", "energy_above_hull_meV_per_atom": 0, "magnetic_order": "none"}, "notes_on_the_results": {"notes": ["Its heat of solution on C3 is −1.13 eV, counted from orthorhombic S₈ (space group Fddd), so dissolving it gives off heat. That is for the growth of the host that favours the solute most, with a chemical potential, counted from the element at 0 K, of −0.48 eV for C, in equilibrium with solid Zr₄Al₃C₆ from the Materials Project and solid ZrAl₃ from the Materials Project. The heat would be −1.06 eV on C2, 0.63 eV on C1, 4.10 eV on Zr2, 4.56 eV on Al1, 5.06 eV on Al2 and 5.79 eV on Zr1, in the growth that favours each. So those differences needn't be site preferences. The S prefers the site of C3 to that of Zr2 by 5.78 eV where the host is grown poorest in C, the site of C3 to that of Zr2 by 4.75 eV where it is poorest in Zr, and the site of C3 to that of Zr2 by 4.83 eV where it is poorest in Al. At saturation the heat on C3 is 1.36 eV, with chemical potentials, counted from the elements at 0 K, of −2.02 eV for S and 0.00 eV for C, in equilibrium with solid Zr₂Al₃C₄ from the Materials Project and solid Zr₂CS from the Materials Project. The higher the heat at saturation, the less dissolves.", "With the S on C3, relaxing moves the nearest atoms: 6 Zr by 0.16 Å outwards on average. The S stays on the site, and as nearest neighbours has 6 Zr at 2.49 to 2.52 Å. By the cell's stress and the host's bulk modulus, each atom of S would swell the crystal by 10.1 Å³, or 83% of a mean atom's volume. For the fixed cell's strain, 0.02 eV has been taken off its energy there. For a large misfit, larger cells changed the heats by up to 0.2 eV in our three tests, and may change them by more. This state has no moments, and no run started with one on the solute.", "On C2 the S would change the volume by +11.2 Å³, and has 4 Al at 2.34 to 2.77 Å and 3 Zr at 2.68 Å. On C1 it would change the volume by +14.8 Å³, and has 5 Al at 2.23 to 2.38 Å. On Zr2 it would change the volume by −1.6 Å³, ends 0.66 Å off the site, and has 3 C at 1.85 Å. On Al1 it would change the volume by +0.7 Å³, and has 3 C at 1.77 Å.", "No site between the atoms was calculated. Each cell was relaxed again after the S had been pushed 0.3 Å off its place, so that no symmetry could hold it. That lowered the cell's energy by 0.78 eV for the lone S on C1, 0.17 eV for the lone S on Al1 and 1.37 eV for the lone S on Zr1, and the results above are for those forms. A lower form may still have been missed. Zero-point motion and the entropy of vibrations are left out."]}, "run_times": {"this_property": ["Choice of a supercell, 2 runs: 1 to 2 s each on 16 vCPUs (AMD EPYC).", "r²SCAN single point (22 atoms, 1,029 k-points): 69 s on 16 vCPUs (AMD EPYC).", "r²SCAN single point, 30 runs: from 49 s (154 atoms, 9 k-points, spin-polarised) to 14 min (154 atoms, 147 k-points) on 16 vCPUs (AMD EPYC), summing to 2.5 h.", "r²SCAN relaxation in a fixed cell, 24 runs (154 atoms, 9 k-points): from 31 s (7 steps) to 2.5 min (11 steps) on 16 vCPUs (AMD EPYC), summing to 34 min.", "Together these used 50 vCPU-hours.", "Its runs, timed or not, include those on the perfect crystal, but not any shared ones behind its elements' energies and its competing phases."]}}